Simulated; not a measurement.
{"formula": "Cd2(C4O4)(OH)2", "space_group": "Pbca", "property": "relaxed structure and formation energy", "method": {"name": "r²SCAN+rVV10", "program": "dft", "known_error": "On molecular and organic crystals with hydrogen in our tests, none with a Hubbard U, it put 14 formation energies 0.1 eV per atom below their measured enthalpies, and made volumes 5% too small, on average. Its competing phases and elements may have used any of our builds. Put on one zero, their energies agreed within 0.13 meV per atom in nine of ten, but about one magnetic run in fifty ended in another state."}, "notes": ["A learned potential took the relaxation's first steps, and DFT finished it. No distortion of lower symmetry was looked for, except any that an order of spins or orbitals brings, so the crystal may be unstable against one.", "The hull is built from a list of measured and predicted phases of these elements, in the same method. Most of those were relaxed by a learned potential and then loosely by DFT, which in a few left the potential's cell as it was.", "A label such as C1 counts that element's sites, in the structure's order.", "The formation energy is relative to hcp Cd, H₂ molecules, graphite and O₂ molecules.", "The gap of an oxide of Zn, Cd, In or tetravalent Sn in r²SCAN+rVV10 is often half the real one."], "structure": {"cell": {"a": 5.797, "b": 15.785, "c": 6.858}, "sites": [["Cd", "8c", 0.0314, 0.1913, 0.1005], ["H", "8c", 0.2037, 0.6795, 0.7291], ["C", "8c", 0.0853, 0.0492, 0.4326], ["C", "8c", 0.1325, 0.541, 0.9603], ["O", "8c", 0.152, 0.7317, 0.6674], ["O", "8c", 0.1891, 0.1092, 0.3503], ["O", "8c", 0.2084, 0.0898, 0.9087]], "relaxed_in": "r²SCAN+rVV10", "before_relaxation": {"source": "a measured one from the Crystallography Open Database", "space_group": "Pbca", "cell": {"a": 5.815, "b": 15.833, "c": 6.896}, "sites": [["Cd", "8c", 0.0327, 0.1905, 0.1029], ["H", "8c", 0.2014, 0.682, 0.7274], ["C", "8c", 0.0858, 0.0484, 0.4331], ["C", "8c", 0.1303, 0.5413, 0.9609], ["O", "8c", 0.148, 0.7336, 0.6632], ["O", "8c", 0.1915, 0.108, 0.3502], ["O", "8c", 0.2119, 0.0908, 0.9105]]}}, "values": {"formation_energy_eV_per_atom": -0.91, "energy_above_hull_meV_per_atom": 245, "cohesive_energy_eV_per_atom": 4.86, "band_gap_eV": 2.43, "gap_is_direct": false, "least_direct_gap_eV": 2.47, "density_g_per_cm3": 3.93, "volume_Å3_per_atom": 11.21, "magnetic_order": "none", "dimensions_of_bonding": 3, "is_polar": false, "nearest_neighbours_Å": {"H–O": 0.97, "C–O": 1.25, "Cd–O": 2.22}, "neighbours": {"Cd": "6 O at 2.22 to 2.39 Å [CdO₆ octahedron, angles 79 to 114°]", "H": "1 O at 0.97 Å, facing 1 O at 1.94 Å (O–H···O 166°)", "C1 and C2": "1 O at 1.25 to 1.26 Å and 2 C at 1.46 to 1.47 Å", "O1": "1 H at 0.97 Å and 3 Cd (1 at 2.22, 1 at 2.25 and 1 at 2.27 Å)", "O2": "1 C at 1.26 Å and 2 Cd at 2.33 and 2.39 Å", "O3": "1 C at 1.25 Å and 1 Cd at 2.31 Å (C–O–Cd 126°)"}, "shortest_distances_of_other_pairs_Å": {"Cd–Cd": 3.55}, "lowest_mixture_of_other_formulas": [{"formula": "CdCO3", "space_group": "R-3c", "share_of_atoms": 0.536, "formation_energy_eV_per_atom": -1.547, "structure_is_from": "the Materials Project"}, {"formula": "Cd(OH)2", "space_group": "Cm", "share_of_atoms": 0.179, "formation_energy_eV_per_atom": -1.19, "structure_is_from": "the Materials Project"}, {"formula": "C", "share_of_atoms": 0.179}, {"formula": "H2O", "space_group": "R-3", "share_of_atoms": 0.107, "formation_energy_eV_per_atom": -1.067, "structure_is_from": "the Materials Project"}], "energy_above_that_mixture_meV_per_atom": 245}, "measured": ["Measured at 291 K: a = 5.815 Å, b = 15.833 Å and c = 6.896 Å (Zheng et al., CrystEngComm, 2009; COD 7211954). The relaxed volume is 1.2% smaller. In the measured cell, the relaxed fractional coordinates put every atom within 0.05 Å of its measured place.", "Measured: volume 11.34 Å³/atom (291 K, diffraction)."], "notes_on_the_results": {"notes": ["Through its 6 O, Cd shares edges with 2 Cd, and corners with 4 Cd (Cd–O–Cd 112 to 121°). That count leaves out C.", "Another structure of this formula, in space group P2_1/c, lies 4 meV per atom above the crystal, which counts as a tie, and has nearly the same volume.", "The relaxed crystal is itself among the listed phases, and the Materials Project or the COD lists a sample in its space group.", "No moments survive from a start with parallel spins.", "The band gap is indirect, from a point near k = (0, 0, 0.38) to Γ. The least direct gap lies at Γ. Here k is in the reciprocal axes of the conventional cell."]}, "run_times": {"relaxation_and_ground_state": ["The learned potential PET-MAD, first guess at the structure, which DFT may not use (56 atoms): 14 s on 4 vCPUs (AMD EPYC).", "r²SCAN+rVV10 single point, 2 runs (56 atoms): 17 s (18 k-points, spin-polarised) and 20 s (72 k-points) on 16 vCPUs (AMD EPYC).", "r²SCAN+rVV10 relaxation (56 atoms, 18 k-points, 7 steps): 21 s on 16 vCPUs (AMD EPYC).", "r²SCAN+rVV10 single point with band energies, 2 runs (56 atoms, 18 k-points): 14 s (bands at 11 k-points) and 29 s (bands at 49 k-points) on 16 vCPUs (AMD EPYC).", "Together these used 28 vCPU-minutes."]}}